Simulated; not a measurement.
{"formula": "Rb2PtPo2", "space_group": "Immm", "property": "Bader charges", "method": {"name": "r²SCAN+rVV10, with Bader's analysis of the density", "program": "our DFT code", "known_error": "In our tests on over 100 crystals, our DFT code's and VASP's mean charges of an element differed by 0.01 e in the median, and by about 0.3 e at most, in perchlorates, where our DFT code's match a calculation with all the electrons."}, "notes": ["A Bader charge is not an oxidation state: in a salt it's usually smaller, and in an alloy it also counts how the atoms share the space.", "Our own script averages the atoms' charges, and gives any maximum of the density on a bond between two like atoms of a non-metal or metalloid to those atoms.", "The values leave out spin–orbit coupling.", "The remaining notes are on the crystal's structure and ground state.", "Nearly all the compounds of Po from which the hull is built are copies of like elements' compounds, so a missing competing phase is likelier than usual.", "The ground state's two gaps alone don't show whether spin–orbit coupling has inverted the bands.", "Without spin–orbit coupling, the gap in r²SCAN+rVV10 of a compound of Pb, Bi or Po can be far wider than the real one, as it is in PbTe and Bi₂Te₃.", "With spin–orbit coupling a gap in r²SCAN+rVV10 is usually too narrow, unless the bands are inverted, so it needn't be nearer the real one than the gap without."], "structure": {"cell": {"a": 4.091, "b": 8.19, "c": 10.916}, "sites": [["Rb", "4i", 0, 0, 0.2906], ["Pt", "2b", 0, 0.5, 0.5], ["Po", "4g", 0, 0.2231, 0]], "relaxed_in": "r²SCAN+rVV10", "starting_structure": "a guess, made by putting other elements into another crystal's structure, with its cell estimated from like compounds, by learned potentials and a fit to DFT's volumes"}, "values": {"mean_charges_e": {"Rb": 0.76, "Pt": -0.63, "Po": -0.44}, "mean_basin_volumes_Å3": {"Rb": 30.1, "Pt": 30.7, "Po": 46.1}}, "ground_state": {"method": "r²SCAN+rVV10", "program": "our DFT code", "energy_above_hull_meV_per_atom": 0, "magnetic_order": "none"}, "run_times": {"this_property": ["Our DFT code, r²SCAN+rVV10 single point with Bader charges (5 atoms, 288 k-points): 16 s on 4 vCPUs (AMD EPYC)."]}}